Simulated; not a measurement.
{"formula": "MgCoTeO6", "space_group": "P-31c", "property": "band gap", "method": {"name": "HSE06, without phonons or spin–orbit coupling, but for the values that name the coupling", "program": "dft", "known_error": "In our tests on 44 magnetic insulators of 3d metals, HSE06 missed the measured gap, mostly an edge of absorption, by 0.7 eV on average, and was usually too wide."}, "notes": ["Whether the gap is direct is judged in the zone of the magnetic cell, which is twice as large as the crystal's primitive cell and folds its bands.", "Excitations within a partly filled d shell can absorb light far below this gap.", "That is with the moments along c, and is only an estimate, since a magnet's band edges may be other states in the two methods.", "The remaining notes are on the crystal's structure and ground state.", "r²SCAN+U can choose the wrong magnetic order, or give one to a crystal that really has none."], "values": {"band_gap_eV": 2.67, "gap_type": "direct", "least_direct_gap_eV": 2.67, "band_gap_with_spin_orbit_eV": 2.66, "sizes_of_the_largest_moments_within_atomic_spheres_μB": {"Co": 0.97}}, "structure": {"cell": {"a": 4.929, "c": 9.02}, "sites": [["Mg", "2b", 0, 0, 0], ["Co", "2c", "1/3", "2/3", 0.25], ["Te", "2d", "2/3", "1/3", 0.25], ["O", "12i", 0.0084, 0.3584, 0.1358]], "relaxed_in": "r²SCAN+U (U = 2.3 eV on Co)", "starting_structure": "a calculated one from the Alexandria database"}, "ground_state": {"method": "r²SCAN+U", "program": "dft", "energy_above_hull_meV_per_atom": 46, "band_gap_eV": 1.43, "band_gap_with_spin_orbit_eV": 1.43, "magnetic_order": "antiferromagnetic"}, "notes_on_the_results": {"notes": ["The gap with spin–orbit coupling is HSE06's, less the 0.01 eV that the coupling takes from the gap in r²SCAN+U on this structure."]}, "run_times": {"this_property": ["HSE06 single point with band energies (36 atoms, 24 k-points, bands at 4 k-points, spin-polarised): 2.2 min on 16 vCPUs (AMD EPYC)."]}}